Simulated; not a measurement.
{"formula": "C10H14O2", "space_group": "P2_1/c", "property": "effective masses", "method": {"name": "r²SCAN+rVV10 without spin–orbit coupling or phonons, as the bare bands' conductivity masses, averaged over each edge's carriers at 300 K", "program": "The DFT code and BoltzTraP2 26.3.1"}, "notes": ["A carrier's mass is the harmonic mean over directions.", "The distance to the next band is the least at one k-point, among the states within 0.1 eV of the edge.", "Values are capped at 50 mₑ. A heavier mass is only rough, and the interpolation's noise can make it far too light.", "Coordinates of k are in the reciprocal axes of the conventional cell.", "The remaining notes are on the crystal's structure and ground state.", "In a crystal of molecules, the gap in r²SCAN+rVV10 was typically 35 to 45% narrower than by G₀W₀ in our tests."], "caution": "Some of these results are doubtful; see the notes after them.", "structure": {"cell": {"a": 6.361, "b": 8.733, "c": 9.098, "beta": 121.42}, "sites": [["C", "4e", 0.0372, 0.2456, 0.2581], ["C", "4e", 0.314, 0.582, 0.3632], ["C", "4e", 0.3445, 0.5919, 0.5261], ["C", "4e", 0.4294, 0.0239, 0.6584], ["C", "4e", 0.4694, 0.0103, 0.8352], ["H", "4e", 0.0549, 0.6582, 0.8297], ["H", "4e", 0.1311, 0.1761, 0.2092], ["H", "4e", 0.1711, 0.2111, 0.8855], ["H", "4e", 0.2264, 0.6645, 0.5491], ["H", "4e", 0.2398, 0.0578, 0.5645], ["H", "4e", 0.4585, 0.5858, 0.1137], ["H", "4e", 0.4456, 0.6082, 0.8434], ["O", "4e", 0.132, 0.656, 0.2209]], "relaxed_in": "r²SCAN+rVV10", "starting_structure": "a measured one from the Crystallography Open Database"}, "values": {"electron_mass_mₑ": 2.2, "electron_masses_by_direction_mₑ": {"at 19° from c": 1.4, "along b": 2.1, "at 19° from the normal to the bc plane": 5.1}, "electron_density_of_states_mass_mₑ": 2.3, "effective_density_of_conduction_states_at_300_K_per_cm3": 8.8e+19, "conduction_bottom_at": "zone-boundary point k = (0.5, 0, 0)", "distance_to_the_next_conduction_band_eV": 0.15, "hole_mass_mₑ": 7.5, "hole_masses_by_direction_mₑ": {"at 13° from the normal to the ab plane": 2.7, "along b": 44, "at 13° from a": "over 50"}, "hole_density_of_states_mass_mₑ": 16, "effective_density_of_valence_states_at_300_K_per_cm3": 1.6e+21, "valence_top_at": "zone-boundary point k = (0, 0.5, 0.5)", "distance_to_the_next_valence_band_eV": 0.0}, "ground_state": {"method": "r²SCAN+rVV10", "program": "dft", "energy_above_hull_meV_per_atom": 160, "magnetic_order": "none"}, "notes_on_the_results": {"notes": ["Holes, whose edge lies at the zone-boundary point k = (0, 0.5, 0.5): 2.69 mₑ at 13° from the normal to the ab plane, 44.0 along b and 170 at 13° from a, with a harmonic mean of 7.50. Their density-of-states mass, with all bands and valleys, is 15.9 mₑ. Two bands meet at the edge, to within 5 meV.", "The remaining notes are on the crystal's structure and ground state.", "Its volume ends 5% smaller than in the measured structure from which it began. The calculation leaves out thermal and zero-point expansion."], "on_the_method": {"known_error": "We have no test on crystals of molecules or on bands as narrow as its holes', whose masses depend strongly on the functional, and whose real carriers often hop as small polarons."}}, "run_times": {"this_property": ["r²SCAN+rVV10 single point with band energies, 6 runs (52 atoms, 24 k-points): from 9 s (bands at 1 k-point) to 62 s (bands at 320 k-points) on 16 vCPUs (Intel Xeon), summing to 2.7 min.", "BoltzTraP2, band interpolation and Boltzmann transport (52 atoms, 4 bands, 441 irreducible k-points): 4 s on 4 vCPUs (AMD EPYC).", "Together these used 44 vCPU-minutes."]}}